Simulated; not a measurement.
{"property": "adsorption energy", "adsorbate": "NO", "adsorbate_name": "nitric oxide", "adsorbate_formula": "NO", "surface": "Ir(111), with a quarter layer of O in fcc hollows (2×2)", "series": ["Adsorption of light diatomic gases on Ir(111), with a quarter layer of O in fcc hollows (2×2), changing the molecule", "Adsorption of NO on metals with adsorbed O, changing the metal, with its usual cover of O"], "definition": "The energy of the slab with one adsorbate, less those of the relaxed clean slab and the free adsorbate, so that a negative one means binding. It has no zero-point, thermal or spin–orbit term.", "method": "Plane-wave PAW DFT, with a dipole correction and Gaussian smearing of 0.2 eV, extrapolated to none. r²SCAN+rVV10 relaxed the slabs at a cutoff of 570 eV with a shifted 2×2 mesh, and their energies are single points with a shifted 3×3 mesh. rev-vdW-DF2, vdW-DF2 and RPBE each relaxed the lowest structure and its references again, with no search of its own (so a looser form may be lower in it) and with the slab scaled to its own lattice, at 510 eV (570 for vdW-DF2). The free adsorbate is in a box, at Γ with 0.01 eV of smearing. The DFT code's cutoffs are the middle of a smooth edge, and its single points have its search for lower electronic states. The slab's runs have no spin, and that with the adsorbate was tested for a magnetic state.", "slab": "The slab was cut from the bulk crystal, with 4 atomic layers. The lowest 2 are held at the bulk's places. Its cell has 64 Ir and 4 O, and one adsorbate on one side, which is 0.98 per nm².", "search": "The learned potential PET-MAD with D3 and another learned potential proposed poses from 208 starts and 24 further moves. DFT took a few steps in 10 trials, and went on to relax 2. The search was for the whole molecule, and didn't look for its reactions, whose products may lie much lower. Starts were put in contact, so a barrier may lie between the gas and a structure here.", "known_errors": "This sort of face wasn't checked against measurements. On others r²SCAN+rVV10 mostly bound small adsorbates too strongly, with mean errors of 23% for atoms, radicals and CO on bare metals, 31% for other molecules there and 41% on bare conducting compounds. Against the RPA on its own structures, on Cu, Ru, Mo and TiN, r²SCAN+rVV10 bound molecules more strongly by 0.42 eV on average (44%, in 38 cases), and atoms and radicals by 0.45 eV (12%, in 17). rev-vdW-DF2 did so by 21% and 13%. In 70 random cases, two searches that were at least as thorough as this one differed by over 0.05 eV in five (by up to 1.2 eV, or about 50%), and in a sixth only one of them found a minimum with the molecule whole. So a lower structure is missed in a few per cent or more. In 25 cases, 1.3 to 2 times the area moved the energy by 0.02 eV on average (1%), and 0.19 at most. On ten metallic faces two more held layers moved CO's and O's energies by 0.06 eV on average (2%), and by 0.13 at most. ", "adsorption_energy_eV": {"r²SCAN+rVV10": -2.25, "rev-vdW-DF2": -2.23, "vdW-DF2": -1.72, "RPBE": -1.74}, "agreement": "The 4 functionals agree on the sign. They span 0.53 eV, or 24% of r²SCAN+rVV10's value.", "log10_of_the_desorption_rate_per_s": {"about": "Only an estimate, which takes the binding energy for the barrier. Its prefactor of 1e15 per second is assumed, and could be off by two or three powers of ten. Each 0.1 eV of error in the energy is about another, and r²SCAN+rVV10 mostly binds too strongly, so the true rate is probably higher, and may lie outside the range. A reaction may come first.", "150 °C": {"r²SCAN+rVV10": -12, "range_over_the_functionals": [-12, -5]}, "300 °C": {"r²SCAN+rVV10": -5, "range_over_the_functionals": [-5, 0]}}, "in_r²SCAN+rVV10": {"geometry": {"about": "A bond here is a distance within 0.4 Å of the sum of two covalent radii, or 0.3 Å with H.", "binding": "Its N is bonded to 1 Ir of the surface.", "bonds_to_the_surface": {"adsorbate N to surface Ir": {"ang": [1.75], "bond_index_ICOBI": [1.12]}}, "height_of_its_lowest_N_over_the_outermost_O_ang": 0.73, "its_most_changed_bonds_free_and_adsorbed_ang": {"N–O": [[1.146, 1.146]]}, "largest_move_in_the_slab_but_for_H_ang": {"Ir": 0.26}, "shortest_distance_to_its_periodic_images_ang": 10.84}, "parts_of_the_energy_eV": {"straining_the_slab": 0.39, "straining_the_adsorbate": 0.0, "joining_the_two_in_those_shapes": -2.64}, "rVV10's_term_within_the_whole_eV": -0.18, "bader_charges_e": {"net_on_the_adsorbate's_atoms": -0.16, "at_its_closest_bonds_before_and_after": {"adsorbate N": [0.45, 0.18], "surface Ir": [-0.06, 0.31]}}, "dipole_of_the_free_adsorbate_debye": 0.18, "work_function_clean_and_covered_eV": [5.76, 5.5], "d_band_centre_of_the_clean_site_from_the_fermi_level_eV": {"Ir": -2.27}, "moments_muB": {"free_adsorbate": 1.0, "clean_slab": 0.0, "slab_with_the_adsorbate": 0.0, "of_which_on_the_adsorbate_by_hirshfeld": 0.0}, "vibrations": {"about": "Harmonic and unscaled. The slab is fixed. Modes against the surface are rough, and those under 100 cm⁻¹ aren't listed.", "free_per_cm": [1957], "adsorbed_per_cm": [1909, 543, 408, 407], "change_of_zero_point_energy_on_adsorption_eV": 0.09}, "other_relaxed_structures": [{"binding": "Its N is bonded to 3 Ir of the surface, in a hollow with no atom of the next layer beneath it.", "closest_bonds": ["adsorbate N to surface Ir, 2.00 Å", "adsorbate N to surface Ir (which had 1 O among its neighbours), 2.13 Å"], "energy_from_the_same_zero_eV": -1.9}], "structure": {"about": "In Å, from the slab's nearest atom, with z along the outward normal.", "cell_ang": [[10.844, 0.0, 0.0], [-5.422, 9.391, 0.0], [0.0, 0.0, 25.0]], "adsorbate": ["N 0.01 0.00 1.76", "O 0.01 -0.01 2.90"], "nearest_atoms_of_the_slab": ["Ir 0.00 0.00 0.00", "O 0.00 -3.14 1.02", "O 2.72 1.57 1.02", "O -2.72 1.57 1.01", "Ir 2.74 -0.07 -0.19", "Ir 1.43 -2.35 -0.19", "Ir 1.32 2.40 -0.20", "Ir -1.42 -2.34 -0.20", "Ir -1.31 2.41 -0.19", "Ir -2.75 -0.07 -0.19"]}}, "as_the_other_functionals_relaxed_it": {"rev-vdW-DF2": {"lattice_longer_by_percent": 0.6, "bond_from_its_N_to_Ir_ang": 1.77}, "vdW-DF2": {"lattice_longer_by_percent": 4.0, "bond_from_its_N_to_Ir_ang": 1.8}, "RPBE": {"lattice_longer_by_percent": 1.4, "bond_from_its_N_to_Ir_ang": 1.77}}, "orbital_levels_from_the_vacuum_eV": {"about": "An empty level within 1.2 eV of the vacuum is left out.", "r²SCAN+rVV10": {"free_adsorbate": {"highest_filled": -4.91, "lowest_empty": -3.91}}}, "runs_below": "They are those on the slab with its adsorbate, and any that ran out of memory. The references' had like inputs, and are left out with their warnings. The first steps were stopped after six on purpose, which the DFT code can call a failure.", "run_times": ["relaxations with a learned potential, and not DFT (70 atoms): 17 s on one shared H100.", "search for poses with the learned potential PET-MAD-S 1.6.0 and D3 (70 atoms): 726 s on 16 vCPUs (AMD EPYC).", "r²SCAN+rVV10 first steps from several poses in the DFT code, 3 runs (70 atoms): 1,013 to 2,720 s each on 8 vCPUs (AMD EPYC, Intel Xeon).", "r²SCAN+rVV10 forces at displaced structures, for vibrations, in the DFT code (70 atoms): 1,433 s on 8 vCPUs (Intel Xeon).", "r²SCAN+rVV10 single point (70 atoms): 3,012 s on 16 vCPUs (Intel Xeon).", "r²SCAN+rVV10 single point (70 atoms): 437 s on 8 vCPUs (AMD EPYC).", "rev-vdW-DF2 relaxation (70 atoms): 175 s on 8 vCPUs (Intel Xeon).", "rev-vdW-DF2 single point (70 atoms): 99 s on 8 vCPUs (AMD EPYC).", "vdW-DF2 relaxation (70 atoms): 195 s on 8 vCPUs (Intel Xeon).", "vdW-DF2 single point (70 atoms): 231 s on 8 vCPUs (Intel Xeon).", "RPBE relaxation (70 atoms): 332 s on 8 vCPUs (Intel Xeon).", "RPBE single point (70 atoms): 116 s on 8 vCPUs (Intel Xeon)."]}